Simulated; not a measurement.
{"formula": "Pu2Pt3Si5", "space_group": "Ibam", "property": "Bader charges", "method": {"name": "r²SCAN, with Bader's analysis of the density", "program": "our DFT code", "known_error": "In our tests on over 100 crystals, our DFT code's and VASP's mean charges of an element differed by 0.01 e in the median, and by about 0.3 e at most, in perchlorates, where our DFT code's match a calculation with all the electrons."}, "notes": ["Sites are numbered by element in the order of the structure's list, and are given only where an element's atoms differ by 0.05 e or more.", "A Bader charge is not an oxidation state: in a salt it's usually smaller, and in an alloy it also counts how the atoms share the space.", "Our own script averages the atoms' charges, and gives any maximum of the density on a bond between two like atoms of a non-metal or metalloid to those atoms.", "Electrons between the atoms, as in an electride, count as an atom's unless the density has a maximum there.", "The values leave out spin–orbit coupling.", "The remaining notes are on the crystal's structure and ground state.", "A partly filled 5f shell has several states in r²SCAN, and a calculation can end in one that is up to 0.1 eV per atom above the lowest, with another gap and another ranking of the magnetic orders. In our tests, r²SCAN's volumes for metals with moments on plutonium ran from 6% too small to 10% too large.", "The ground state's moments on plutonium are the spins alone, without the orbital moments that spin–orbit coupling brings. The real moments on plutonium, and their order, may be quite different, and in many such metals they vanish.", "DFT can miss strong correlation in the 5f bands of plutonium, so the real states at the Fermi level may be quite different.", "r²SCAN can give a metal moments that are too large, or that the real one lacks, and can choose the wrong order."], "structure": {"cell": {"a": 9.966, "b": 11.436, "c": 6.07}, "sites": [["Pu", "8j", 0.2303, 0.3705, 0], ["Pt", "4a", 0, 0, 0.25], ["Pt", "8j", 0.1104, 0.6374, 0], ["Si", "4b", 0.5, 0, 0.25], ["Si", "8g", 0, 0.2278, 0.25], ["Si", "8j", 0.1508, 0.1119, 0]], "relaxed_in": "r²SCAN", "starting_structure": "a calculated one from the Materials Project"}, "values": {"mean_charges_e": {"Pu": 1.47, "Pt": -1.76, "Si": 0.47}, "charges_of_unlike_sites_e": {"Pt1": -1.35, "Pt2": -1.96, "Si1": 0.81, "Si2": 0.48, "Si3": 0.29}, "mean_basin_volumes_Å3": {"Pu": 19.7, "Pt": 22.5, "Si": 13.2}}, "ground_state": {"method": "r²SCAN", "program": "our DFT code", "energy_above_hull_meV_per_atom": 0, "magnetic_order": "antiferromagnetic"}, "run_times": {"this_property": ["Our DFT code, r²SCAN single point with Bader charges (40 atoms, 144 k-points, spin-polarised): 17 min on 32 vCPUs (Intel Xeon)."]}}